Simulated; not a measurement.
{"subject": "A step of wet etching: the Hf–N bond of HfF₃–NHHf(OH)₃, attacked in water by HCl, with 3 further water molecules", "context": "The cluster is a free molecule that stands for one site of the oxidised surface of a nitride of Hf, with no lattice to hold it. A metal starts with at most four neighbours here, fewer than it has in many solids, and so may react far more easily than its film. Its levels include its uptake of water, which is taken to be fast, so they aren't like for like with a nonmetal's. It can take up only the case's own few waters, which it shares with any second metal, so it may still have too few. The etchant is met in hydrochloric acid and the SC-2 clean. Clusters and etchants are crossed systematically, so this needn't be a workable etch, and one step's rate isn't a film's etch rate.", "cluster_smiles": "[OH][Hf]([OH])([OH])[NH:2][Hf:1]([F])([F])[F]", "etchant_smiles": "[ClH:3]", "numbered_atoms": "1 is the centre, 2 leaves it, and 3 or an atom like it attacks. Protons on N, O, S and halogens are free to move, so the names are of the starting forms.", "total_charge": 0, "method": {"search": "A learned potential (OrbMol-v2), with a correction for the solvent that we fitted to DFT, searched at random for the complexes, intermediates and saddles, with protons passing directly or by way of the other molecules. It kept only paths on which the named etchant breaks the named bond, though a water may bind the centre too, and which leave the cluster's other bonds whole. So an attack by another of the molecules, on another bond or on a capping group may be faster. It also left out structures with a further bridge to a metal, which can be much lower. Most of that search ran on a quicker network that we taught to copy the potential, which then refined the lowest. A second search tried more of the waters on each metal, and other ways of sharing them and their protons, at the minima and saddles of the likelier paths, and a third did so again at those that then seemed to decide the barrier. DFT converged those that seemed clearly lower, and ωB97M-V chose among them. B3LYP-D4 binds each of a metal's ligands about 10 kJ/mol more weakly than ωB97M-V. That, and its liking for H₃O⁺, were then allowed for in choosing those forms, the paths and the side wells. All structures are closed shells, so no path by way of radicals, or of the solid's own electrons and holes, was searched.", "structures_and_vibrations": "B3LYP-D4 in PySCF, in a C-PCM continuum of water with SMD's radii (but at least 2 Å for metals), then converged the lowest candidates, followed each saddle downhill to both its ends by relaxations in short steps, and gave the vibrations, by differences of its forces. Its basis is def2-SVP on H to F, and def2-TZVP on heavier atoms without the main groups' f functions, with diffuse functions on N, chalcogens and halogens. Every structure, vibration and energy here is from DFT or beyond. ", "energies": "Final energies are single points by PySCF, in the def2-TZVPD basis with density fitting, in SMD's continuum of water at 25 °C, with SMD18's radii for Br and I and at least 2 Å for each metal. Elements past Kr have def2's scalar-relativistic core potentials, and there is no other relativity, no spin–orbit coupling and no counterpoise correction. The second continuum is C-PCM, with 1.2 times the van der Waals radii (1.32 Å for H, and at least 2.4 Å for metals) and no surface tensions. The values in a vacuum are on the same structures. There most ions with two or more negative charges don't bind their last electrons, which only the basis holds in. CCSD(T) is a composite estimate of its basis limit in a vacuum, with ωB97M-V's solvation energy added: Hartree–Fock in quadruple zeta, MP2's correlation extrapolated from triple and quadruple zeta (both by PySCF), and Psi4's DLPNO-CCSD(T) less its local MP2 in triple zeta, with its normal cut-offs, but for a tight one on pairs and looser ones on triples. The bases are jun-cc-pV(n+d)Z for H, B to F and Al to Cl, cc-pwCVnZ for the d block, and aug-cc-pwCVnZ less its highest diffuse shell for the heavier p block, with core potentials from Cu on. The d block's outer cores and the heavier p block's d shells are correlated, and other cores are frozen. On 14 small reactions of ours, the local approximation was 0.014 eV (0.6% of their mean size) from canonical CCSD(T) on average, and at most 0.04 eV (3%), and bound every complex a little too weakly.", "charges_and_bond_orders": "Charges, Wiberg's bond orders (both in intrinsic atomic orbitals) and frontier levels are ωB97M-V's in SMD. Atoms are numbered by their lines in that point's own structure, and angles are in degrees.", "free_energies": "A free energy adds to each method's energy the zero-point and thermal terms of a rigid rotor and harmonic oscillator, with Grimme's free-rotor entropy for soft modes, at 1 mol/L. Each state is the lowest arrangement that was found for it, with no symmetry number or entropy of conformers, so values are for one bond. Changes of conformer and of hydrogen bonds, the moves of protons away from an intermediate's centre or within the reactants' and products' complexes, and a metal's uptake of water are all taken to be fast.", "barriers_and_rates": "The barrier is the largest rise in free energy along the path, from the separate reactants, their complex, or any intermediate that is reached before that rise's top. B3LYP-D4, with estimated thermal terms, judges which minima off the path are so reached. But where such a minimum seemed deep enough to raise the barrier, and its way in lay within about 30 kJ/mol of that top, ωB97M-V at 25 °C settles it for all methods. Every method's barrier is along the path that is lowest by ωB97M-V, which needn't be its own lowest. Rates are Eyring's, with no tunnelling or recrossing. The continuum is that of pure water at 25 °C at every temperature, which is a rough stand-in for a hot or concentrated bath, and its own entropy is counted in the energy. Bringing molecules together costs a gas's entropy here, so a barrier from the separate reactants probably grows too fast with temperature, by roughly 15 kJ/mol in 100 K, and these rates give no reliable activation energy."}, "known_errors": "These calculations missed their check against measurements, in every method. On 31 measured rates of molecules in water, ωB97M-V's barriers are 13 kJ/mol (17%) off on average, which is over a hundredfold in rate. It orders 49 of 53 clearly different pairs of molecules' rates rightly, but its differences are about as far off as the measured ones are large. Against 19 etch rates of Si, Ge and their compounds, each taken as one site's barrier, it's 27 kJ/mol (30%) off, and orders only 16 of 21 clear pairs rightly, so it doesn't predict selectivities. Its 22 activation energies are 30 kJ/mol (51%) too low on average. No molecule tested an oxidation, fluoride's attack on Si, or any bond of Si or Ge but Si–O, and nothing tested HfO₂, ZrO₂, a low-k film or any III–V compound but AlN. For metals, ωB97M-V's barriers are 15 kJ/mol (29%) too low on average for eight exchanges on dissolved Al and Ga. Against nine etch rates of metals' oxides they are 44 (54%) too low, and order only 8 of 14 clear pairs rightly. In our own tests, three new searches in place of the one, with an earlier and less thorough way of following them up, moved 102 barriers by 4 kJ/mol (6%) on average, 13 of them by over 10, and by at most 26. Converging and vibrating the structures again in a triple-zeta basis on every atom moved 21 smaller cases' barriers by 1.2 kJ/mol (1.4%) on average, and by at most 4. The forces leave out the grid's response. Adding it, on a finer grid, moved 34 structures' free energies by 0.3 kJ/mol on average (0.4% of a typical barrier), and by at most 3.", "separate_reactants": {"about": "The zero of every level is the cluster alone at 1 mol/L, and the etchant together with its waters at 1 mol/L, each in the continuum. That leaves out the coming together of Cl⁻ and H₃O⁺ from a dilute bath, whose free energy is +22 kJ/mol by ωB97M-V at 1 mol/L, from three waters round each. Its metal has taken up no more water there, so the other levels include any that it then binds.", "cluster": {"centre": "Hf6", "centre's_charge": 1.99, "centre's_neighbours": [{"atoms": "Hf6–N5", "group": "NH(Hf), which leaves", "length_ang": 2.016, "bond_order": 1.01, "charge": -1.08, "hydrogen_bonds_accepted": 0}, {"atoms": "Hf6–F7", "group": "F", "length_ang": 1.961, "bond_order": 0.72, "charge": -0.56, "hydrogen_bonds_accepted": 0, "angle_from_the_leaving_atom": 107}, {"atoms": "Hf6–F8", "group": "F", "length_ang": 1.953, "bond_order": 0.76, "charge": -0.55, "hydrogen_bonds_accepted": 0, "angle_from_the_leaving_atom": 108}, {"atoms": "Hf6–F9", "group": "F", "length_ang": 1.96, "bond_order": 0.73, "charge": -0.56, "hydrogen_bonds_accepted": 0, "angle_from_the_leaving_atom": 108}], "highest_filled_eV": -9.815, "lowest_empty_eV": 0.48, "imaginary_modes_counted_as_real_per_cm": ["20i"]}, "etchant_with_its_waters": {"molecules": "Cl⁻ + H₃O⁺ + 2 H₂O", "highest_filled_eV": -9.665}}, "mechanism": "binding first: the metal takes a new group, beside its waters or in place of one, and the bond breaks afterwards", "lowest_path_found": [{"point": "the reactants' complex", "molecules": "Hf₂H₁₁NO₆F₃⁺ + Cl⁻", "free_energy_at_25_C_kJ_per_mol": {"ωB97M-V": -200.4, "PBE0-D3(BJ)": -174.8, "r²SCAN-D4": -186.5, "LC-ωPBE-D3(BJ)": -201.8, "ωB97M-V in C-PCM": -231.1}, "energy_without_thermal_terms_by_ωB97M-V_kJ_per_mol": -278.3, "centre": "Hf6", "centre's_charge": 1.89, "centre's_neighbours": [{"atoms": "Hf6–N5", "group": "NH₂(Hf), which leaves", "length_ang": 2.302, "bond_order": 0.44, "charge": -0.99, "hydrogen_bonds_accepted": 0}, {"atoms": "Hf6–F7", "group": "F", "length_ang": 1.985, "bond_order": 0.7, "charge": -0.57, "hydrogen_bonds_accepted": 0, "angle_from_the_leaving_atom": 164}, {"atoms": "Hf6–F8", "group": "F", "length_ang": 1.968, "bond_order": 0.73, "charge": -0.55, "hydrogen_bonds_accepted": 0, "angle_from_the_leaving_atom": 96}, {"atoms": "Hf6–F9", "group": "F", "length_ang": 1.975, "bond_order": 0.71, "charge": -0.56, "hydrogen_bonds_accepted": 0, "angle_from_the_leaving_atom": 89}, {"atoms": "Hf6–O11", "group": "OH₂", "length_ang": 2.219, "bond_order": 0.4, "charge": -0.71, "hydrogen_bonds_accepted": 0, "angle_from_the_leaving_atom": 81}, {"atoms": "Hf6–O13", "group": "OH₂", "length_ang": 2.227, "bond_order": 0.39, "charge": -0.72, "hydrogen_bonds_accepted": 0, "angle_from_the_leaving_atom": 86}]}, {"point": "saddle 1", "what": "Between the two ends of its descents, Hf6–Cl10 forms.", "unstable_mode_per_cm": "49i", "that_mode_mostly_changes": ["Hf6–Cl10"], "free_energy_at_25_C_kJ_per_mol": {"ωB97M-V": -173.0, "PBE0-D3(BJ)": -139.1, "r²SCAN-D4": -154.3, "LC-ωPBE-D3(BJ)": -170.2, "ωB97M-V in C-PCM": -210.4}, "energy_without_thermal_terms_by_ωB97M-V_kJ_per_mol": -250.3, "centre": "Hf6", "centre's_charge": 1.86, "centre's_neighbours": [{"atoms": "Hf6–N5", "group": "NH₂(Hf), which leaves", "length_ang": 2.291, "bond_order": 0.44, "charge": -0.98, "hydrogen_bonds_accepted": 0}, {"atoms": "Hf6–F7", "group": "F", "length_ang": 1.982, "bond_order": 0.68, "charge": -0.59, "hydrogen_bonds_accepted": 0, "angle_from_the_leaving_atom": 84}, {"atoms": "Hf6–F8", "group": "F", "length_ang": 1.997, "bond_order": 0.67, "charge": -0.58, "hydrogen_bonds_accepted": 0, "angle_from_the_leaving_atom": 162}, {"atoms": "Hf6–F9", "group": "F", "length_ang": 2.021, "bond_order": 0.6, "charge": -0.58, "hydrogen_bonds_accepted": 1, "angle_from_the_leaving_atom": 85}, {"atoms": "Hf6–Cl10", "group": "Cl", "length_ang": 3.595, "bond_order": 0.11, "charge": -0.73, "hydrogen_bonds_accepted": 2, "angle_from_the_leaving_atom": 91}, {"atoms": "Hf6–O11", "group": "OH", "length_ang": 1.961, "bond_order": 0.94, "charge": -0.83, "hydrogen_bonds_accepted": 0, "angle_from_the_leaving_atom": 97}]}, {"point": "intermediate 1", "what": "an intermediate with the bond whole, and a new group other than water on the metal", "molecules": "Hf₂H₁₁NO₆ClF₃", "free_energy_at_25_C_kJ_per_mol": {"ωB97M-V": -227.0, "PBE0-D3(BJ)": -189.5, "r²SCAN-D4": -206.9, "LC-ωPBE-D3(BJ)": -225.6, "ωB97M-V in C-PCM": -279.7}, "energy_without_thermal_terms_by_ωB97M-V_kJ_per_mol": -304.6, "centre": "Hf6", "centre's_charge": 1.74, "centre's_neighbours": [{"atoms": "Hf6–N5", "group": "NH₂(Hf), which leaves", "length_ang": 2.254, "bond_order": 0.49, "charge": -0.98, "hydrogen_bonds_accepted": 0}, {"atoms": "Hf6–F7", "group": "F", "length_ang": 1.977, "bond_order": 0.71, "charge": -0.56, "hydrogen_bonds_accepted": 0, "angle_from_the_leaving_atom": 91}, {"atoms": "Hf6–F8", "group": "F", "length_ang": 1.988, "bond_order": 0.68, "charge": -0.58, "hydrogen_bonds_accepted": 0, "angle_from_the_leaving_atom": 88}, {"atoms": "Hf6–F9", "group": "F", "length_ang": 2.034, "bond_order": 0.57, "charge": -0.58, "hydrogen_bonds_accepted": 1, "angle_from_the_leaving_atom": 83}, {"atoms": "Hf6–Cl10", "group": "Cl", "length_ang": 2.512, "bond_order": 0.72, "charge": -0.53, "hydrogen_bonds_accepted": 0, "angle_from_the_leaving_atom": 175}, {"atoms": "Hf6–O11", "group": "OH₂", "length_ang": 2.227, "bond_order": 0.39, "charge": -0.73, "hydrogen_bonds_accepted": 0, "angle_from_the_leaving_atom": 91}]}, {"point": "saddle 2", "what": "Between the two ends of its descents, Hf6–N5 breaks.", "unstable_mode_per_cm": "70i", "that_mode_mostly_changes": ["N5–Hf6"], "free_energy_at_25_C_kJ_per_mol": {"ωB97M-V": -160.5, "PBE0-D3(BJ)": -128.9, "r²SCAN-D4": -145.1, "LC-ωPBE-D3(BJ)": -155.3, "ωB97M-V in C-PCM": -203.6}, "energy_without_thermal_terms_by_ωB97M-V_kJ_per_mol": -230.8, "centre": "Hf6", "centre's_charge": 1.81, "centre's_neighbours": [{"atoms": "Hf6–N5", "group": "NH₂(Hf), which leaves", "length_ang": 3.47, "bond_order": 0.06, "charge": -0.97, "hydrogen_bonds_accepted": 0}, {"atoms": "Hf6–F7", "group": "F", "length_ang": 1.952, "bond_order": 0.76, "charge": -0.54, "hydrogen_bonds_accepted": 0, "angle_from_the_leaving_atom": 173}, {"atoms": "Hf6–F8", "group": "F", "length_ang": 1.98, "bond_order": 0.67, "charge": -0.58, "hydrogen_bonds_accepted": 0, "angle_from_the_leaving_atom": 61}, {"atoms": "Hf6–F9", "group": "F", "length_ang": 2.02, "bond_order": 0.58, "charge": -0.56, "hydrogen_bonds_accepted": 1, "angle_from_the_leaving_atom": 83}, {"atoms": "Hf6–Cl10", "group": "Cl", "length_ang": 2.498, "bond_order": 0.72, "charge": -0.54, "hydrogen_bonds_accepted": 0, "angle_from_the_leaving_atom": 89}, {"atoms": "Hf6–O11", "group": "OH", "length_ang": 2.031, "bond_order": 0.72, "charge": -0.84, "hydrogen_bonds_accepted": 1, "angle_from_the_leaving_atom": 74}]}, {"point": "the products' complex", "molecules": "HfH₄O₂ClF₃ + HfH₇NO₄", "free_energy_at_25_C_kJ_per_mol": {"ωB97M-V": -263.1, "PBE0-D3(BJ)": -237.7, "r²SCAN-D4": -255.0, "LC-ωPBE-D3(BJ)": -266.5, "ωB97M-V in C-PCM": -307.4}, "energy_without_thermal_terms_by_ωB97M-V_kJ_per_mol": -336.3, "centre": "Hf6", "centre's_charge": 1.75, "centre's_neighbours": [{"atoms": "Hf6–N5", "group": "NH₃(Hf), which leaves", "length_ang": 6.213, "bond_order": 0, "charge": -0.8, "hydrogen_bonds_accepted": 0}, {"atoms": "Hf6–F7", "group": "F", "length_ang": 1.991, "bond_order": 0.67, "charge": -0.59, "hydrogen_bonds_accepted": 0}, {"atoms": "Hf6–F8", "group": "F", "length_ang": 1.974, "bond_order": 0.71, "charge": -0.56, "hydrogen_bonds_accepted": 0}, {"atoms": "Hf6–F9", "group": "F", "length_ang": 2.011, "bond_order": 0.61, "charge": -0.58, "hydrogen_bonds_accepted": 1}, {"atoms": "Hf6–Cl10", "group": "Cl", "length_ang": 2.482, "bond_order": 0.76, "charge": -0.51, "hydrogen_bonds_accepted": 0}, {"atoms": "Hf6–O11", "group": "OH₂", "length_ang": 2.202, "bond_order": 0.41, "charge": -0.72, "hydrogen_bonds_accepted": 0}, {"atoms": "Hf6–O13", "group": "OH₂", "length_ang": 2.2, "bond_order": 0.43, "charge": -0.72, "hydrogen_bonds_accepted": 0}]}], "barrier": {"at_25_C_kJ_per_mol": {"ωB97M-V": 66.5, "PBE0-D3(BJ)": 60.6, "r²SCAN-D4": 61.9, "LC-ωPBE-D3(BJ)": 70.3, "ωB97M-V in C-PCM": 76.1}, "range_over_the_methods_kJ_per_mol": 15.5, "that_range_as_percent_of_ωB97M-V's_barrier": 23, "by_ωB97M-V_it_runs": "from intermediate 1 to saddle 2", "its_parts_by_ωB97M-V_kJ_per_mol": {"energy_in_a_vacuum": 66.1, "the_continuum": 7.7, "zero_point_energy": -6.3, "thermal_enthalpy": 0.5, "minus_T_times_entropy": -1.5}, "the_same_rise_by_the_structures'_B3LYP-D4_kJ_per_mol": 58.8}, "rates": [{"celsius": 25, "barrier_by_ωB97M-V_kJ_per_mol": 66.5, "log10_of_the_rate_per_second_with_1_mol_per_L_of_etchant_with_its_parts_together": {"ωB97M-V": 1.1, "PBE0-D3(BJ)": 2.2, "r²SCAN-D4": 2.0, "LC-ωPBE-D3(BJ)": 0.5, "ωB97M-V in C-PCM": -0.5}}, {"celsius": 80, "barrier_by_ωB97M-V_kJ_per_mol": 66.5, "log10_of_the_rate_per_second_with_1_mol_per_L_of_etchant_with_its_parts_together": {"ωB97M-V": 3.0, "PBE0-D3(BJ)": 3.9, "r²SCAN-D4": 3.7, "LC-ωPBE-D3(BJ)": 2.5, "ωB97M-V in C-PCM": 1.6}}], "net_reaction": {"about": "That bond's reaction with the neutral reagent, between separate molecules in the continuum with no explicit water, each at 1 mol/L but for water, which is pure. Against eight measured equilibria, ωB97M-V's net reactions are 28 kJ/mol (109%) too favourable for the four in which HF replaces a borate's OH, and 6 (47%) off on average for the rest.", "smiles": "Cl + [OH][Hf]([OH])([OH])[NH][Hf]([F])([F])[F] >> [F][Hf]([F])([F])[Cl] + [NH2][Hf]([OH])([OH])[OH]", "free_energy_at_25_C_kJ_per_mol": {"ωB97M-V": -71.5, "PBE0-D3(BJ)": -71.5, "r²SCAN-D4": -73.0, "LC-ωPBE-D3(BJ)": -70.9, "CCSD(T)": -68.2, "ωB97M-V in C-PCM": -71.3}, "energy_without_thermal_terms_by_ωB97M-V_kJ_per_mol": -66.7}, "starts_in_the_search": 11451, "series": ["MF₃–NHM(OH)₃, in which what changes is the element M", "HfF₃–NHHf(OH)₃ with each etchant"], "structures_ang": {"the separate cluster": ["O 0.886 1.630 2.138", "Hf 0.074 0.050 1.242", "O 1.370 -1.406 0.851", "O -1.436 -0.748 2.262", "N -0.527 0.659 -0.649", "Hf -0.089 -0.251 -2.394", "F 1.864 -0.244 -2.573", "F -0.951 0.763 -3.823", "F -0.723 -2.101 -2.276", "H 0.662 1.990 3.008", "H 2.325 -1.301 0.741", "H -2.381 -0.569 2.154", "H -1.074 1.528 -0.682"], "the reactants' complex": ["O 0.458 2.427 0.520", "Hf -0.015 1.246 -1.076", "O 0.628 2.402 -2.542", "O -1.893 0.952 -0.419", "N 1.348 -0.262 -0.193", "Hf 0.698 -1.389 1.707", "F -0.096 -1.862 3.463", "F 0.912 -3.192 0.947", "F 2.566 -1.306 2.345", "Cl -1.871 -2.929 -1.762", "O 0.314 0.684 2.400", "O -0.495 -0.370 -2.562", "O -1.336 -1.393 0.799", "H 1.214 3.031 0.540", "H 0.200 3.095 -3.064", "H -2.438 1.633 0.000", "H 1.565 -0.989 -0.885", "H -1.697 -0.512 0.502", "H 0.375 1.476 1.761", "H -0.359 0.879 3.071", "H -0.950 -1.232 -2.317", "H 0.131 -0.571 -3.276", "H -1.506 -2.001 0.021", "H 2.247 0.184 0.023"], "saddle 1": ["O -0.572 0.324 -1.812", "Hf 0.956 -0.930 -0.674", "O 2.533 -1.805 0.033", "O -0.076 -2.488 -1.326", "N -0.228 -0.725 1.188", "Hf -1.935 0.748 1.597", "F -0.561 1.758 2.607", "F -3.129 2.346 1.506", "F -2.673 0.087 -0.164", "Cl -0.480 3.156 -0.642", "O -2.894 -0.349 2.909", "O 2.071 -0.468 -2.597", "O 1.702 1.130 -0.080", "H -1.471 0.098 -1.483", "H 3.384 -2.158 0.307", "H -0.949 -2.524 -1.739", "H -0.644 -1.650 1.353", "H 1.068 1.897 -0.183", "H -0.515 1.303 -1.647", "H 1.715 0.182 -3.226", "H 3.032 -0.322 -2.559", "H -2.868 -0.242 3.871", "H 2.109 1.220 0.797", "H 0.428 -0.587 1.965"], "intermediate 1": ["O -0.343 -1.251 -2.639", "Hf 0.632 0.370 -1.281", "O 2.416 -0.371 -1.552", "O 1.170 1.813 0.081", "N -0.068 -1.156 0.266", "Hf -0.721 -0.795 2.393", "F -1.674 -2.526 2.442", "F 1.020 -1.549 2.982", "F -2.268 0.181 1.502", "Cl -1.489 -0.184 4.705", "O 0.264 1.202 2.377", "O -1.530 0.992 -0.886", "O 0.405 1.490 -2.940", "H -0.206 -2.199 -2.473", "H 3.284 -0.770 -1.651", "H 2.097 2.084 0.139", "H 0.684 -1.854 0.304", "H 0.896 1.437 3.073", "H -0.223 -1.124 -3.595", "H 0.664 1.509 1.478", "H -1.809 1.886 -1.140", "H -1.930 0.794 -0.004", "H -0.407 1.679 -3.428", "H -0.863 -1.656 -0.151"], "saddle 2": ["O 0.852 -0.688 -1.523", "Hf 1.399 0.549 0.319", "O 2.795 1.470 -0.799", "O 1.897 1.207 2.136", "N -0.236 1.766 -0.027", "Hf -3.049 -0.132 -0.751", "F -4.579 -1.160 -1.395", "F -2.499 1.277 -2.030", "F -1.703 -1.363 -1.621", "Cl -4.457 1.536 0.462", "O -2.358 -0.829 1.027", "O 0.198 -1.107 1.239", "O 2.948 -1.230 0.514", "H 1.117 -0.335 -2.387", "H 3.669 1.115 -1.010", "H 1.559 0.913 2.993", "H -0.665 1.946 -0.935", "H 3.121 -1.741 -0.293", "H -0.087 -0.988 -1.610", "H -2.701 -0.511 1.875", "H 0.453 -2.035 1.124", "H -0.813 -1.046 1.166", "H 3.821 -0.985 0.864", "H -0.680 2.371 0.663"], "the products' complex": ["O -1.233 0.220 1.641", "Hf 0.135 1.554 0.841", "O 1.730 0.446 1.235", "O -0.704 1.252 -1.009", "N 1.488 3.064 -0.389", "Hf -0.056 -2.942 -0.759", "F -1.795 -3.858 -1.080", "F 0.737 -4.425 0.274", "F 1.502 -1.689 -0.542", "Cl 0.826 -3.702 -2.951", "O -0.805 -2.224 1.183", "O -0.083 3.054 2.139", "O -1.111 -1.191 -1.571", "H -2.180 0.415 1.687", "H 1.826 -0.356 0.683", "H -0.532 1.799 -1.788", "H 2.237 3.452 0.193", "H -2.042 -1.272 -1.832", "H 1.943 2.629 -1.197", "H -0.476 -2.624 2.003", "H -1.001 -1.218 1.376", "H -0.434 3.941 1.977", "H -0.933 -0.193 -1.366", "H 0.961 3.866 -0.750"]}, "run_times": ["search by a learned potential (OrbMol-v2) plus a model of solvation (24 atoms): 593 s on 32 vCPUs (AMD EPYC).", "convergence of saddles, with the descents to their ends, by B3LYP-D4 in C-PCM water, in PySCF, 4 runs (24 atoms): 614 to 1,306 s each on 16 vCPUs (AMD EPYC, Intel Xeon).", "relaxation of the lowest candidates by B3LYP-D4 in C-PCM water, in PySCF, 3 runs (24 atoms): 744 to 785 s each on 16 vCPUs (AMD EPYC, Intel Xeon).", "search by a learned potential (OrbMol-v2) plus a model of solvation, 8 runs (10 to 24 atoms): 53 to 819 s each on 16 vCPUs (AMD EPYC, Intel Xeon).", "vibrations by B3LYP-D4 in C-PCM water, in PySCF, 6 runs (24 atoms): 635 to 826 s each on 32 vCPUs (AMD EPYC, Intel Xeon).", "def2-TZVPD single points in PySCF, in four functionals in SMD water, and in ωB97M-V also in C-PCM and a vacuum, 7 runs (24 atoms): 636 to 912 s each on 8 vCPUs (AMD EPYC, Intel Xeon).", "relaxation of the lowest candidates by B3LYP-D4 in C-PCM water, in PySCF (13 atoms): 406 s on 8 vCPUs (AMD EPYC).", "vibrations by B3LYP-D4 in C-PCM water, in PySCF (13 atoms): 249 s on 16 vCPUs (AMD EPYC).", "relaxation of the lowest candidates by B3LYP-D4 in C-PCM water, in PySCF, 5 runs (2 to 11 atoms): 16 to 324 s each on 4 vCPUs (AMD EPYC).", "vibrations by B3LYP-D4 in C-PCM water, in PySCF, 5 runs (2 to 11 atoms): 7 to 259 s each on 4 vCPUs (AMD EPYC, Intel Xeon).", "search by a learned potential (OrbMol-v2) plus a model of solvation, 3 runs (2 to 10 atoms): 9 to 248 s each on 4 vCPUs (AMD EPYC).", "def2-TZVPD single points in PySCF, in four functionals in SMD water, and in ωB97M-V also in C-PCM and a vacuum, 6 runs (2 to 13 atoms): 9 to 465 s each on 4 vCPUs (AMD EPYC, Intel Xeon)."]}